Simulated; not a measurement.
{"formula": "LiMgIrH6", "space_group": "P-43m", "property": "spin–orbit splittings at the band edges", "method": {"name": "r²SCAN with spin–orbit coupling", "program": "dft", "known_error": "In our tests on 11 semiconductors with no atom heavier than tellurium, r²SCAN's split-off energies were typically 5% under the measured ones (in Carrier and Wei, arXiv:cond-mat/0403409), while its gaps are usually too narrow, and its spin splittings have had only one test against measurement (Sakano et al., arXiv:1205.3005)."}, "notes": ["The bands, and so the gap, were made self-consistent with spin–orbit coupling, with no atom moved.", "The ground state's gap with the coupling is from another run, whose band edges were sought in another way.", "Coordinates of k are in the reciprocal axes of the conventional cell.", "The remaining notes are on the crystal's structure and ground state.", "The gap in r²SCAN is typically 20 to 30% too narrow, by our tests."], "values": {"r²SCAN_gap_without_the_coupling_eV": 3.95, "r²SCAN_gap_with_the_coupling_eV": 3.86, "valence_top_at": "near k = (0.42, 0.42, 0.42)", "conduction_bottom_at": "Γ", "valence_spin_splitting_meV": 53, "conduction_split_off_energy_eV": 0.002, "conduction_spin_splitting_meV": 0}, "structure": {"cell": {"a": 6.641}, "sites": [["Li", "1a", 0, 0, 0], ["Li", "3d", 0.5, 0, 0], ["Mg", "1b", 0.5, 0.5, 0.5], ["Mg", "3c", 0, 0.5, 0.5], ["Ir", "4e", 0.2578, 0.2578, 0.2578], ["H", "12i", 0.2495, 0.2495, 0.506], ["H", "12i", 0.2516, 0.2516, 0.0095]], "relaxed_in": "r²SCAN", "starting_structure": "a calculated one from the Materials Project"}, "ground_state": {"method": "r²SCAN", "program": "dft", "energy_above_hull_meV_per_atom": 0, "magnetic_order": "none"}, "notes_on_the_results": {"notes": ["Without the coupling, the conduction edge at Γ is a threefold level. The coupling splits it by under 3.0 meV.", "Without the coupling, the valence edge isn't a threefold level that lies clear of the other bands, so it gets no split-off energy.", "Spins at the valence edge: the band's two branches lie 53 meV apart. The edge lies 0.137 Å⁻¹ from R, where time reversal makes them meet, and 23 meV higher than the band there. At R the level is fourfold, or nearly, so no one linear coefficient describes it. In the directions that were tried, a step of 0.004 Å⁻¹ parts the two levels nearest the gap as an α of up to 0.14 eV Å would, which doesn't count.", "Spins at the conduction edge: the band's two branches lie within 1 meV of each other. At Γ the level is fourfold, or nearly, so no one linear coefficient describes it."]}, "run_times": {"this_property": ["r²SCAN+SOC single point with band energies (36 atoms, 32 k-points, with a search for the band edges over many further k-points): 31 s on 16 vCPUs (AMD EPYC)."]}}